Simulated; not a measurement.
{"formula": "Ti2FeCoIr2In2", "space_group": "P-4m2", "property": "electric field gradients and quadrupole couplings", "method": {"name": "r²SCAN", "program": "dft", "known_error": "These runs use the DFT code's usual PAW data, as the ground state did."}, "notes": ["The gradients are for atoms at rest. Vzz is the tensor's principal value of largest size. A coupling is the size of eQVzz/h, for the isotope's tabulated quadrupole moment Q (Stone, IAEA, INDC(NDS)-0833, 2021). A site's number counts its element's sites in the structure's order.", "Spin–orbit coupling is left out, which can move the gradients at and beside Ir and In. In our tests it moved some heavy elements' by next to nothing, and Bi's in Bi₂Se₃ by over half.", "The gradients are those of the magnetic state, whose order, uneven filling of the orbitals or slight distortion can give a site a gradient or an asymmetry that the structure's symmetry forbids. Where it makes a site's atoms differ, the largest is given. An NQR line leaves out the hyperfine field of that order, which would split it.", "The remaining notes are on the crystal's structure and ground state.", "r²SCAN puts the magnetic metals Cr, Fe and Co too low in energy beside many of their compounds, so one that has been made can seem unstable, most of all where that element is among its competing phases.", "r²SCAN can give a metal moments that are too large, or that the real one lacks, and can choose the wrong order."], "caution": "Some of these results are doubtful; see the notes after them.", "structure": {"cell": {"a": 4.412, "c": 6.253}, "sites": [["Ti", "2g", 0, 0.5, 0.2493], ["Fe", "1a", 0, 0, 0], ["Co", "1c", 0.5, 0.5, 0.5], ["Ir", "1b", 0.5, 0.5, 0], ["Ir", "1d", 0, 0, 0.5], ["In", "2g", 0, 0.5, 0.7479]], "relaxed_in": "r²SCAN", "starting_structure": "a calculated one from the Open Quantum Materials Database"}, "values": {"sites": {"Ti": {"Vzz_1e21_V_per_m2": -0.49, "asymmetry": 0.92, "isotope": "49Ti", "quadrupole_coupling_size_MHz": 2.9, "highest_NQR_line_MHz": 0.565}, "Fe": {"Vzz_1e21_V_per_m2": -1.93, "asymmetry": 0.46}, "Co": {"Vzz_1e21_V_per_m2": 0.51, "asymmetry": 0.34, "isotope": "59Co", "quadrupole_coupling_size_MHz": 5.22, "highest_NQR_line_MHz": 1.11}, "Ir1": {"Vzz_1e21_V_per_m2": -1.57, "asymmetry": 0.58, "Vzz_axis": "at right angles to c", "isotope": "191Ir", "quadrupole_coupling_size_MHz": 30.9, "highest_NQR_line_MHz": 16.3}, "Ir2": {"Vzz_1e21_V_per_m2": 1.02, "asymmetry": 0.93, "Vzz_axis": "at right angles to c", "isotope": "191Ir", "quadrupole_coupling_size_MHz": 20.2, "highest_NQR_line_MHz": 11.4}, "In": {"Vzz_1e21_V_per_m2": 1.12, "asymmetry": 0.48, "isotope": "115In", "quadrupole_coupling_size_MHz": 20.9, "highest_NQR_line_MHz": 3.42}}}, "ground_state": {"method": "r²SCAN", "program": "dft", "energy_above_hull_meV_per_atom": 113, "magnetic_order": "antiferromagnetic", "kind_of_order_is_decided_in_this_method": false}, "notes_on_the_results": {"notes": ["At Ir1, a coarser mesh of k-points changes the gradient by 6%.", "At Ir2, a coarser mesh of k-points changes the gradient by 8%.", "By Löwdin's projections in the DFT code, Ir1's d orbitals hold 8.13 electrons, and dxy + dx²−y² − (dxz + dyz)/2 − dz² is −0.01, with z along the axis of Vzz; Ir2's d orbitals hold 8.14 electrons, and dxy + dx²−y² − (dxz + dyz)/2 − dz² is −0.02, with z along the axis of Vzz. These counts move charge from anions to cations, so they compare only between sites with like neighbours, and to about 0.03 electron. A positive imbalance makes Vzz more positive, but uneven p orbitals, which aren't counted, often outweigh it.", "The gradient at Ir1 and Ir2 is less sure than the known error says.", "At Ti, Fe, Co and In, a coarser mesh of k-points may change the gradient by up to a quarter, or by 0.04 × 10²¹ V/m² where it is small.", "Where the asymmetry is near 1, Vzz's sign and axis say little.", "The remaining notes are on the crystal's structure and ground state.", "The magnetic order is undecided, since the lowest states are too close to rank with confidence."]}, "run_times": {"this_property": ["r²SCAN single point with electric field gradients (16 atoms, 700 k-points, spin-polarised): 7.5 min on 16 vCPUs (Intel Xeon).", "r²SCAN single point with electric field gradients on a coarser k-mesh as a check (16 atoms, 360 k-points, spin-polarised): 2.5 min on 16 vCPUs (Intel Xeon).", "r²SCAN single point (16 atoms, 360 k-points, spin-polarised): 2.4 min on 16 vCPUs (AMD EPYC).", "Together these used 3.3 vCPU-hours."]}}